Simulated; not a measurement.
{"formula": "Ca3GaN3", "space_group": "P2_1/c", "property": "electric field gradients and quadrupole couplings", "method": {"name": "r²SCAN", "program": "dft", "known_error": "In our tests on 74 crystals, 83 quadrupole couplings of various elements lay typically 10% from the measured ones, and within 25% four times in five, though small ones can be far off."}, "notes": ["The gradients are for atoms at rest. Vzz is the tensor's principal value of largest size. A coupling is the size of eQVzz/h, for the isotope's tabulated quadrupole moment Q (Stone, IAEA, INDC(NDS)-0833, 2021). A site's number counts its element's sites in the structure's order.", "The remaining notes are on the crystal's structure and ground state.", "The gap in r²SCAN is typically 20 to 30% too narrow, by our tests."], "caution": "Some of these results are doubtful; see the notes after them.", "structure": {"cell": {"a": 6.94, "b": 6.09, "c": 9.843, "beta": 93.51}, "sites": [["Ca", "4e", 0.0846, 0.1511, 0.149], ["Ca", "4e", 0.3482, 0.7281, 0.8044], ["Ca", "4e", 0.3803, 0.2192, 0.9267], ["Ga", "4e", 0.1639, 0.5987, 0.0594], ["N", "4e", 0.1031, 0.0334, 0.3754], ["N", "4e", 0.2639, 0.6096, 0.5249], ["N", "4e", 0.3543, 0.0711, 0.6695]], "relaxed_in": "r²SCAN", "starting_structure": "a guess, made by putting other elements into another crystal's structure, and relaxing or resizing it with learned potentials"}, "values": {"sites": {"Ca1": {"Vzz_1e21_V_per_m2": 2.65, "asymmetry": 0.65, "isotope": "43Ca", "quadrupole_coupling_size_MHz": 2.61, "highest_NQR_line_MHz": 0.535}, "Ca2": {"Vzz_1e21_V_per_m2": 2.5, "asymmetry": 0.45, "isotope": "43Ca", "quadrupole_coupling_size_MHz": 2.47, "highest_NQR_line_MHz": 0.517}, "Ca3": {"Vzz_1e21_V_per_m2": -3.05, "asymmetry": 0.39, "isotope": "43Ca", "quadrupole_coupling_size_MHz": 3.01, "highest_NQR_line_MHz": 0.634}, "Ga": {"Vzz_1e21_V_per_m2": 5.78, "asymmetry": 0.5, "Vzz_axis": "at 88° to its shortest bond (to N)", "isotope": "69Ga", "quadrupole_coupling_size_MHz": 23.9, "highest_NQR_line_MHz": 12.5}, "N1": {"Vzz_1e21_V_per_m2": -2.22, "asymmetry": 0.98, "isotope": "14N", "quadrupole_coupling_size_MHz": 1.09, "highest_NQR_line_MHz": 1.09}, "N2": {"Vzz_1e21_V_per_m2": -2.62, "asymmetry": 0.95, "isotope": "14N", "quadrupole_coupling_size_MHz": 1.3, "highest_NQR_line_MHz": 1.28}, "N3": {"Vzz_1e21_V_per_m2": 2.03, "asymmetry": 0.29, "isotope": "14N", "quadrupole_coupling_size_MHz": 1.0, "highest_NQR_line_MHz": 0.827}}}, "ground_state": {"method": "r²SCAN", "program": "dft", "energy_above_hull_meV_per_atom": 16, "magnetic_order": "none"}, "notes_on_the_results": {"notes": ["By Löwdin's projections, Ga's p orbital along the axis of Vzz holds 0.56 electrons, and the two across it 0.56 each on average. These counts move charge from anions to cations, so they compare only between sites with like neighbours, and to about 0.03 electron. In our tests an imbalance of under 0.2 electron followed the gradient poorly.", "Where the asymmetry is near 1, Vzz's sign and axis say little.", "The remaining notes are on the crystal's structure and ground state.", "The crystal lies 16 meV per atom above another structure of this formula, one from the Materials Project in space group P6_3/m."]}, "run_times": {"this_property": ["r²SCAN single point with electric field gradients (28 atoms, 90 k-points): 11 s on 16 vCPUs (AMD EPYC).", "r²SCAN single point (28 atoms, 90 k-points): 21 s on 16 vCPUs (AMD EPYC).", "Together these used 8.5 vCPU-minutes."]}}